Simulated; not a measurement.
{"formula": "SmCoB5O10", "space_group": "P2_1/c", "property": "band gap", "method": {"name": "HSE06, without phonons or spin–orbit coupling", "program": "our DFT code", "known_error": "In our tests on 44 magnetic insulators of 3d metals, HSE06 missed the measured gap, mostly an edge of absorption, by 0.7 eV on average, and was usually too wide."}, "notes": ["Real 4f levels can lie within the gap, and absorb light below it.", "Excitations within a partly filled d shell can absorb light far below this gap.", "Coordinates of k are in the reciprocal axes of the conventional cell.", "The remaining notes are on the crystal's structure and ground state.", "Sm is calculated as trivalent, with its 4f electrons held in the core, so their moment and levels are left out. Its PAW file is pslibrary's, regenerated with an added f projector that was set by agreement with VASP.", "Sm's empty 4f level may really lie below the conduction band, and narrow the gap.", "r²SCAN+U can choose the wrong magnetic order, or give one to a crystal that really has none."], "caution": "The crystal's structure or ground state is in some doubt; see the notes after the results.", "values": {"band_gap_eV": 5.02, "gap_type": "direct", "valence_top_at": "Γ", "conduction_bottom_at": "Γ", "least_direct_gap_eV": 5.02, "sizes_of_the_largest_moments_within_atomic_spheres_μB": {"Co": 2.64}}, "structure": {"cell": {"a": 8.628, "b": 7.606, "c": 12.416, "beta": 130.79}, "sites": [["Sm", "4e", 0.0531, 0.1863, 0.2359], ["Co", "4e", 0.4709, 0.5912, 0.8727], ["B", "4e", 0.0903, 0.6727, 0.6074], ["B", "4e", 0.1545, 0.596, 0.0002], ["B", "4e", 0.2725, 0.0332, 0.0526], ["B", "4e", 0.3489, 0.5788, 0.2622], ["B", "4e", 0.4819, 0.1862, 0.913], ["O", "4e", 0.0273, 0.7243, 0.9857], ["O", "4e", 0.0894, 0.1077, 0.9147], ["O", "4e", 0.1161, 0.5449, 0.8814], ["O", "4e", 0.207, 0.716, 0.2368], ["O", "4e", 0.2273, 0.5232, 0.6442], ["O", "4e", 0.3159, 0.5342, 0.1321], ["O", "4e", 0.3185, 0.085, 0.8081], ["O", "4e", 0.3225, 0.6269, 0.5091], ["O", "4e", 0.428, 0.1526, 0.4288], ["O", "4e", 0.4463, 0.1506, 0.1312]], "relaxed_in": "r²SCAN+U (U = 2.3 eV on Co)", "starting_structure": "a measured one from the Crystallography Open Database"}, "ground_state": {"method": "r²SCAN+U", "program": "our DFT code", "energy_above_hull_meV_per_atom": 0, "band_gap_eV": 3.9, "magnetic_order_without_4f_moments": "ferromagnetic", "kind_of_order_is_decided_in_this_method": false}, "notes_on_the_results": {"notes": ["Both edges belong to the minority spin.", "The conduction bands are as low at the zone-boundary point k = (0.5, 0, −0.5), to within 0.01 eV.", "The remaining notes are on the crystal's structure and ground state.", "The magnetic order is undecided, since the lowest states are too close to rank with confidence."]}, "run_times": {"this_property": ["Our DFT code, HSE06 single point with band energies (68 atoms, 12 k-points, bands at 6 k-points, spin-polarised): 19 min on 32 vCPUs (AMD EPYC)."]}}